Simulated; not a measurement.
{"formula": "VPt3", "space_group": "I4/mmm", "property": "relaxed structure and ground state", "method": {"name": "r²SCAN+D3", "program": "dft", "in_general": "The crystal is relaxed with density functional theory in a plane-wave PAW code, using r²SCAN+D3, with spin. That is r²SCAN, a meta-GGA functional, with the D3(BJ) correction for dispersion forces. DFT starts from a learned potential's guess (PET-MAD or PET-OMat) where that lies near the starting structure, and from the starting structure too where the guess goes far. A few collinear magnetic orders are tried wherever a moment survives, and the relaxation keeps the starting symmetry unless such an order lowers it. All this is at 0 K, for perfectly ordered crystals, without zero-point energy, spin–orbit coupling or a Hubbard U. D3 adds an attraction between pairs of atoms, whose strength goes by their elements and their numbers of neighbours. It is used with Becke–Johnson damping and without its three-body term. D4 has one, but its pair terms differ too, since they depend on charges and have other fitted numbers. In the binding between layers, chains or molecules, that difference outweighed the triples in about half of 38 crystals that we compared. For some elements the pairs' strength can change abruptly with the number of neighbours, which put steps of up to 75 meV per atom in the energies of their measured crystals as we scaled the cells. Such steps turned up with Cr, Mn, Fe, Co, Ni, Ge, Mo, Tc, Ru, Pd, In, Sn, W, Re, Tl and Pb, though seldom with some of them.", "caveats": ["In our tests, without D3, r²SCAN made most magnetic metals' net moments too large, a few by over half. A weak moment can be several times too large, and even a large one may not be real."]}, "notes": ["In our tests, without D3, r²SCAN made most magnetic metals' net moments too large, a few by over half. A weak moment can be several times too large, and even a large one may not be real."], "values": {"volume_Å3_per_atom": 14.52, "density_g_per_cm3": 18.19, "formation_energy_eV_per_atom": -0.519, "band_gap_eV": 0.0, "magnetic_order": "antiferromagnetic", "net_spin_moment_μB_per_formula_unit": 0.0, "largest_atomic_spin_moment_μB": 1.32}, "structure": {"cell": {"a": 3.843, "c": 7.867}, "sites": [["V", "2a", 0, 0, 0], ["Pt", "2b", 0, 0, 0.5], ["Pt", "4d", 0, 0.5, 0.25]], "relaxed_in": "r²SCAN+D3", "starting_structure": "a measured one from the Crystallography Open Database", "before_relaxation": {"space_group": "I4/mmm", "cell": {"a": 3.861, "c": 7.824}, "sites": [["V", "2a", 0, 0, 0], ["Pt", "2b", 0, 0, 0.5], ["Pt", "4d", 0, 0.5, 0.25]]}}, "measured": ["Measured at an unlisted temperature: a = 3.861 Å and c = 7.824 Å (Dwight et al., Acta Crystallographica 14, 75, 1961; COD 2311011). The relaxed volume is 0.4% smaller."], "notes_on_the_results": {"notes": ["Relaxed VPt₃: space group I4/mmm, 4 atoms in the primitive cell, 14.52 Å³ per atom, 18.19 g/cm³", "Neighbours: V has 12 Pt (4 at 2.72 and 8 at 2.75 Å) [cuboctahedron]. Pt1 has 4 V at 2.72 Å and 8 Pt at 2.75 Å [cuboctahedron]. Pt2 has 8 Pt (4 at 2.72 and 4 at 2.75 Å) and 4 V at 2.75 Å [cuboctahedron]. The shortest V–V distance is 3.84 Å.", "Formation energy: −0.519 eV per atom, from bcc V (space group Im-3m) and fcc Pt (space group Fm-3m).", "Magnetism: antiferromagnetic, with no net moment. Spins are opposed in all of the V–V pairs at 3.84 Å and in half at 4.78 Å. The spins form alternating (110) layers, 2.7 Å apart. The moments within atomic spheres, whose radii are about 0.4 of each atom's shortest bond and so grow with it, are V ±1.32, Pt1 ±0.09 μB.", "This is the lowest state found from five collinear starts. On the structure relaxed from parallel spins, rougher runs with fewer k-points give the states these energies in meV per V, by the share of V–V pairs that are opposed: this order (all at 3.84 Å and half at 4.78 Å), −18.7; none at 3.84 Å and all at 4.78 Å, −3.8; parallel, 0; half at 3.84 Å and half at 4.78 Å, +66. With each relaxed and with the full k-points, this state lies 19.7 meV per V below parallel spins. The list leaves out the state without moments, which lies at +92.", "Band gap (r²SCAN+D3): none, so it is a metal. The density of states at the Fermi level, averaged over about 0.1 eV, is 0.71 per eV per atom."]}, "run_times": {"this_calculation": ["The learned potential PET-OMat, first guess at the structure, which DFT may not use (4 atoms): 9 s on 4 vCPUs (Intel Xeon).", "r²SCAN+D3 single point, 6 runs: from 5 s (4 atoms, 147 k-points, spin-polarised) to 18 s (8 atoms, 300 k-points, spin-polarised, light settings) on 4 vCPUs, summing to 61 s.", "r²SCAN+D3 single point (8 atoms, 1,728 k-points, spin-polarised): 52 s on 16 vCPUs (Intel Xeon).", "r²SCAN+D3 relaxation (4 atoms, 600 k-points, spin-polarised, 5 steps): 11 s on 4 vCPUs (Intel Xeon).", "r²SCAN+D3 relaxation, 2 runs (spin-polarised, 4 steps): 10 s (4 atoms, 3,456 k-points) and 24 s (8 atoms, 1,728 k-points) on 16 vCPUs (AMD EPYC).", "r²SCAN+D3 relaxation, 2 runs (8 atoms, spin-polarised): 40 s (375 k-points, 5 steps) and 1.8 min (810 k-points, 4 steps) on 16 vCPUs (AMD EPYC).", "r²SCAN+D3 single point (8 atoms, 810 k-points, spin-polarised): 61 s on 16 vCPUs (Intel Xeon).", "r²SCAN+D3 single point with band energies (8 atoms, 1,728 k-points, bands at 296 k-points, spin-polarised): 22 s on 16 vCPUs (AMD EPYC).", "s-dftd3, D3 dispersion energies at several volumes (4 atoms): 1 s on 4 vCPUs (Intel Xeon).", "Together these used 91 vCPU-minutes."]}}